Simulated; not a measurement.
{"formula": "C17H15CdNO6", "space_group": "C2/c", "property": "pair of antisites", "of": {"defect": "N and O on each other's sites", "charge": 0}, "method": {"name": "r²SCAN+rVV10 supercell, relaxed in a fixed cell", "program": "dft", "known_error": "It wasn't checked against measurement; in our tests larger cells changed it by up to 0.52 eV, and may change it by more where the two atoms aren't neighbours or leave their sites."}, "notes": ["Two nearby atoms of unlike elements, from among N and O, were exchanged in a supercell of 160 atoms that repeats every 10.1 Å, and all atoms were relaxed in the fixed cell.", "Only the neutral defect was calculated, though in a crystal with a gap a charged one may cost less.", "An element's sites are numbered in the order in which the structure lists them.", "The remaining notes are on the crystal's structure and ground state.", "The gap in r²SCAN+rVV10 is typically 20 to 30% too narrow, by our tests."], "values": {"energy_to_exchange_two_nearby_atoms_eV": 2.81}, "structure": {"cell": {"a": 10.053, "b": 20.693, "c": 7.569, "beta": 107.81}, "sites": [["N", "4e", 0, 0.2457, 0.25], ["H", "4e", 0, 0.8518, 0.25], ["H", "8f", 0.0226, 0.256, 0.5958], ["H", "8f", 0.0243, 0.453, 0.5953], ["H", "8f", 0.1355, 0.4135, 0.9135], ["H", "8f", 0.1364, 0.2963, 0.9134], ["H", "8f", 0.2048, 0.0295, 0.2151], ["H", "8f", 0.2142, 0.2413, 0.3188], ["H", "8f", 0.2253, 0.1223, 0.3326], ["Cd", "4e", 0, 0.3556, 0.25], ["C", "4e", 0, 0.0396, 0.25], ["C", "4e", 0, 0.1105, 0.25], ["C", "4e", 0, 0.9041, 0.25], ["C", "8f", 0.0213, 0.4118, 0.8545], ["C", "8f", 0.0222, 0.2976, 0.8542], ["C", "8f", 0.1146, 0.0051, 0.2326], ["C", "8f", 0.1157, 0.0621, 0.7342], ["C", "8f", 0.12, 0.2124, 0.2893], ["C", "8f", 0.1244, 0.1458, 0.2925], ["C", "8f", 0.2428, 0.0969, 0.7223], ["O", "8f", 0.0298, 0.3545, 0.5799], ["O", "8f", 0.1619, 0.4363, 0.3128], ["O", "8f", 0.2464, 0.3433, 0.2469]], "relaxed_in": "r²SCAN+rVV10", "starting_structure": "a measured one from the Crystallography Open Database"}, "ground_state": {"method": "r²SCAN+rVV10", "program": "dft", "energy_above_hull_meV_per_atom": 193, "magnetic_order": "none"}, "notes_on_the_results": {"notes": ["The cheapest pair is N–O1 (3.31 Å), whose exchange takes 2.81 eV.", "The mean distance to the atoms that were nearest to each site goes from 1.34 to 1.36 Å with O on N's site (2 C) and from 1.44 to 1.44 Å with N on O1's site (2 C).", "The crystal's gap in r²SCAN+rVV10 is 3.35 eV, and the swap leaves 1.0 electrons in it, about 0.9 eV above the valence band, and 1.0 electrons in it, about 1.8 eV above the valence band, and 1.0 empty states in it, about 1.9 eV above the valence band, and 1.0 empty states in it, about 2.5 eV above the valence band.", "A learned potential (PET-OMat) finds the crystal itself ready to distort, which may be its own error, so DFT started from the undistorted crystal. Other minima weren't looked for, and one may be lower. Also relaxed: N–O3 (3.20 Å), 1.41 eV higher; N–O2 (4.24 Å), 1.54 eV higher. The relaxation kept any symmetry that the pair has, which may be all that stops its atoms from going back."]}, "run_times": {"this_property": ["Choice of a supercell: 2 s on 16 vCPUs (AMD EPYC).", "The learned potential PET-OMat, relaxations of a supercell with an antisite pair (160 atoms, 3 defect positions): 5.0 min on 16 vCPUs (AMD EPYC).", "r²SCAN+rVV10 relaxation in a fixed cell, 5 runs (160 atoms, 5 k-points): from 44 s (8 steps) to 1.8 min (spin-polarised, 9 steps) on 16 vCPUs (AMD EPYC), summing to 6.2 min.", "r²SCAN+rVV10 single point, 9 runs: from 8 s (80 atoms, 10 k-points) to 2.8 min (160 atoms, 12 k-points, spin-polarised) on 16 vCPUs (AMD EPYC), summing to 8.9 min.", "Together these used 5.4 vCPU-hours.", "Its runs, timed or not, include those on the perfect crystal."]}}